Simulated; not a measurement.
{"formula": "Ti2AgGa3", "space_group": "Imm2", "property": "relaxed structure and formation energy", "method": {"name": "r²SCAN", "program": "dft", "known_error": "On alloys and other crystals with few anions or none in our tests, it missed measured formation enthalpies by 0.05 eV per atom and volumes by 1.5% on average. Its competing phases and elements may have used any of our builds. Put on one zero, their energies agreed within 0.13 meV per atom in nine of ten, but about one magnetic run in fifty ended in another state."}, "notes": ["The hull is built from a list of measured and predicted phases of these elements, in the same method. Most of those were relaxed by a learned potential and then loosely by DFT, which in a few left the potential's cell as it was.", "In our tests the cohesive energies of 22 transition metals missed by 0.4 eV per atom on average, and a compound carries its elements' errors in proportion.", "The states at the Fermi level are averaged over about 0.1 eV.", "A label such as Ga1 counts that element's sites, in the structure's order.", "The formation energy is relative to ω-Ti (lower in r²SCAN than its usual form), fcc Ag and α-Ga.", "Our list of phases has no other structure of this formula, so none was compared."], "values": {"formation_energy_eV_per_atom": -0.298, "energy_above_hull_meV_per_atom": 124, "cohesive_energy_eV_per_atom": 3.76, "band_gap_eV": 0.0, "states_at_fermi_level_per_eV_per_atom": 0.33, "unenhanced_sommerfeld_coefficient_mJ_per_K2_per_mol_of_atoms": 0.78, "density_g_per_cm3": 7.19, "volume_Å3_per_atom": 15.89, "magnetic_order": "none", "dimensions_of_bonding": 3, "is_polar": true, "nearest_neighbours_Å": {"Ga–Ga": 2.48, "Ag–Ga": 2.5, "Ti–Ga": 2.87}, "neighbours": {"Ti": "9 Ga at 2.87 to 2.92 Å, 3 Ag (1 at 2.89 and 2 at 2.90 Å) and 2 Ti at 2.91 and 3.00 Å", "Ag": "5 Ga (1 at 2.50, 2 at 2.51 and 2 at 2.95 Å) and 6 Ti (2 at 2.89 and 4 at 2.90 Å)", "Ga1": "4 Ga (2 at 2.48 and 2 at 2.95 Å), 1 Ag at 2.50 Å and 6 Ti (2 at 2.87 and 4 at 2.92 Å)", "Ga2": "3 Ga at 2.48 Å, 6 Ti (4 at 2.89 and 2 at 2.90 Å) and 2 Ag at 2.95 Å", "Ga3": "3 Ga (1 at 2.48 and 2 at 2.95 Å), 2 Ag at 2.51 Å and 6 Ti (4 at 2.88 and 2 at 2.92 Å)"}, "lowest_mixture_of_other_formulas": [{"formula": "Ti2Ga3", "space_group": "P4/m", "share_of_atoms": 0.833, "formation_energy_eV_per_atom": -0.507, "structure_is_from": "the Materials Project"}, {"formula": "Ag", "share_of_atoms": 0.167}], "energy_above_that_mixture_meV_per_atom": 124}, "structure": {"cell": {"a": 4.319, "b": 5.907, "c": 7.475}, "sites": [["Ti", "4d", 0, 0.2464, 0], ["Ag", "2a", 0, 0, 0.3347], ["Ga", "2a", 0, 0, 0.6689], ["Ga", "2b", 0, 0.5, 0.3319], ["Ga", "2b", 0, 0.5, 0.6643]], "relaxed_in": "r²SCAN", "before_relaxation": {"source": "a guess, made by putting other elements into a known structure and scaling its cell", "space_group": "Cm", "cell": {"a": 9.773, "b": 4.06, "c": 6.425, "beta": 130.91}, "sites": [["Ti", "2a", 0, 0, 0], ["Ti", "2a", 0.0923, 0, 0.597], ["Ag", "2a", 0.3789, 0, 0.1916], ["Ga", "2a", 0.3853, 0, 0.5961], ["Ga", "2a", 0.6928, 0, 0.4138], ["Ga", "2a", 0.7177, 0, 0.011]]}}, "notes_on_the_results": {"notes": ["DFT reaches this structure both by itself and after a learned potential has taken the relaxation's first steps. No distortion of lower symmetry was looked for, except any that an order of spins or orbitals brings, so the crystal may be unstable against one.", "The crystal's relaxation began in space group Cm with 6 atoms in the primitive cell, and ended within 0.03 Å of the higher symmetry of space group Imm2.", "No lower state came from starting with parallel or opposed spins."]}, "run_times": {"relaxation_and_ground_state": ["The learned potential PET-MAD, first guess at the structure, which DFT may not use (6 atoms): 14 s on 4 vCPUs (AMD EPYC).", "r²SCAN single point, 8 runs (6 atoms): from 10 s (320 k-points, light settings) to 24 s (320 k-points, spin-polarised, light settings) on 4 vCPUs (AMD EPYC), summing to 2.2 min.", "r²SCAN single point, 4 runs (12 atoms, spin-polarised, light settings): from 14 s (160 k-points) to 25 s (180 k-points) on 16 vCPUs (AMD EPYC), summing to 78 s.", "r²SCAN relaxation, 3 runs (6 atoms): from 13 s (400 k-points, 6 steps) to 17 s (972 k-points, 4 steps) on 16 vCPUs (AMD EPYC), summing to 43 s.", "r²SCAN relaxation, 2 runs (6 atoms): 10 s (160 k-points, 3 steps) and 22 s (180 k-points, 7 steps) on 4 vCPUs (AMD EPYC).", "r²SCAN single point with band energies (6 atoms, 480 k-points, bands at 578 k-points): 13 s on 16 vCPUs (AMD EPYC).", "Together these used 48 vCPU-minutes."]}}